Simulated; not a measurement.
{"formula": "Sr5CaAl2O8F2", "space_group": "Fmm2", "property": "point defect", "of": {"defect": "O vacancy", "site": ["O", "8c", 0, 0.1471, 0.4831]}, "method": {"name": "HSE06 supercell at one k-point, with the atoms held where r²SCAN left them after a search in PBEsol, and corrected for its size", "program": "VASP 6.6.1, with our DFT code for the band gap and the permittivities, and pydefect 0.10.1 for the correction", "known_error": "Seven anion vacancies' levels were 0.5 eV from measured ones on average."}, "notes": ["Only the nearest neighbours are listed, so longer bonds may be left out.", "The remaining notes are on the crystal's structure and ground state.", "The gap in r²SCAN is typically 20 to 30% too narrow, by our tests."], "caution": "Some of these results are doubtful; see the notes after them.", "values": {"host_band_gap_eV": 5.99, "stable_charges": [2, 0], "further_charges_may_be_stable": true, "transition_levels": [{"charges": "+2/0", "above_valence_band_eV": 3.39, "below_conduction_band_eV": 2.6}]}, "structure": {"cell": {"a": 9.514, "b": 11.077, "c": 9.41}, "sites": [["Sr", "4a", 0, 0, 0], ["Sr", "8b", 0.25, 0.25, 0.0903], ["Sr", "8d", 0.1678, 0, 0.3359], ["Ca", "4a", 0, 0, 0.6623], ["Al", "8c", 0, 0.2497, 0.3366], ["O", "8c", 0, 0.1471, 0.4831], ["O", "8c", 0, 0.1466, 0.1934], ["O", "16e", 0.1418, 0.1473, 0.8327], ["F", "8d", 0.2441, 0, 0.5872]], "relaxed_in": "r²SCAN", "starting_structure": "a calculated one from the Materials Project"}, "ground_state": {"method": "r²SCAN", "program": "our DFT code", "energy_above_hull_meV_per_atom": 9, "magnetic_order": "none"}, "notes_on_the_results": {"notes": ["Charges from +2 to 0 were calculated, in a supercell of 72 atoms whose images lie 9.5 Å apart. There, at one mean-value k-point, away from Γ, VASP relaxed eight defect structures with PBEsol, and then, with r²SCAN, the best at each charge that the defect held. A relaxation stops, often at its first step in the second functional, once it is predicted to gain under 4 meV more in the first or 8 meV in the second, and that gain is counted. One that runs out of steps may have up to 50 meV left. The size correction (after Kumagai and Oba) uses a static permittivity of 16.1 to 17.1 by axis. Of three sites it is on the one that is lowest at a charge of +2, by 0.43 and 0.65 eV in PBEsol. Its other charges were started only there, and on another site its levels may differ.", "VASP then ran HSE06 on three of the defect's structures and on the perfect cell, with the atoms held. Those are the states that were stable in r²SCAN or might become so, and the hybrid hasn't tested any other charge. The valence-band top is the perfect cell's highest level, moved by r²SCAN's step from its k-point to the true top, and the gap of 6.0 eV is HSE06's by our DFT code.", "As the Fermi level rises through the gap, the defect's charge goes from +2 to 0. (+2/0) lies 3.39 eV above the valence-band top and 2.60 eV below the conduction-band bottom. It takes more than one electron at once, but there the charge +1 lies 0.04 eV higher, so near that a negative U isn't shown. No negative state was found to be stable in the gap.", "Counting from the valence-band top, the study from r²SCAN's energies, in the same gap, has (+2/+1) at 3.32 eV; (+1/0) at 3.41 eV.", "At a charge of +2, one Al atom nearby moves 1.1 Å away from the site, and then has 4 O at 1.71 to 1.93 Å. At a charge of 0, its nearest Al (at first 1.79 Å away) moves about 0.05 Å inwards.", "No run was made at a negative charge, since the search stops where PBEsol shows no level of the defect's own for more electrons, so such a state isn't ruled out.", "HSE06 often makes so wide a gap too narrow, by a few tenths of an eV or, in the widest, by over 2 eV, so levels may lie further from one edge or both than is given, and one just inside the true gap may be missed."]}, "run_times": {"this_property": ["Our DFT code, r²SCAN single point (18 atoms, 36 k-points): 14 s on 4 vCPUs (Intel Xeon).", "Our DFT code, HSE06 single point with band energies (18 atoms, 3×3×3 k-mesh, bands at 2 k-points): 69 s on 16 vCPUs (Intel Xeon).", "Our DFT code, r²SCAN single point with band energies (18 atoms, 75 k-points, bands at 4 k-points): 16 s on 4 vCPUs (Intel Xeon).", "Our DFT code, r²SCAN DFPT Γ-point phonons, permittivity and Born charges with their ground state (18 atoms, 36 k-points, further k-points of its own for the field's response): 35 s on 16 vCPUs (AMD EPYC).", "pydefect, finite-size charge corrections, 10 runs: 2 to 4 s each on 4 vCPUs (AMD EPYC), summing to 27 s.", "Its runs, timed or not, include those on the perfect crystal, and the semilocal search for the defect's structures."]}}